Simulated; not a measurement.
{"film": "amorphous In–Ga–Zn oxide (In:Ga:Zn = 1:3:2)", "defect": "one H in an oxygen vacancy", "method": "Plane-wave PAW DFT in VASP 6.6.1, with the potentials In_d, Ga_d_GW, Zn, O and H, at 450 eV, in a periodic amorphous cell of about 72 metal atoms, made self-consistent at the one k-point (¼, ¼, ¼). Each run begins with a rough one in PBEsol, which in a charged cell gives a BRMIX warning, as it starts from neutral atoms. Every run is a single point at a structure that r²SCAN relaxed in our DFT code, in a cell that a learned potential had quenched. A defect's structure is a minimum from a search about one site. It needn't be the lowest there, nor its charge the stable one. The cell has one defect for about 100 O, and a uniform background cancels any charge. Its O are matched to the perfect film's by the least movement, which also names any vacant site, and a distance from the defect is from the nearest of that site and its H. r²SCAN and LAK are meta-GGAs, and HSE06 is a screened hybrid. A quadrupole coupling, as NMR sees it, is C_Q = eQV_zz/h, where V_zz is the largest principal value in size of the electric field gradient at the nucleus, with the atoms at rest and no spin. η is that tensor's asymmetry, from 0 to 1, and near 1 the sign of C_Q means little. Q is 2.85783 for ²H, −25.58 for ¹⁷O, 772 for ¹¹⁵In, 107 for ⁷¹Ga and 122 for ⁶⁷Zn, in mb (Pyykkö, Mol. Phys. 116, 1328, 2018), the last good to 8%. The cores are frozen, so their polarisation is left out. The atoms described are any H, any hydroxyl's O, the nearest metal to any H on metal and, where electrons are trapped, the nearby metal or pair of metals whose spheres gain most s electrons in r²SCAN. Beside an H, those must also match the metals that hold the electrons in our DFT code. If that leaves no O or no metal, the most changed one is added, which is that within 4 Å whose 1s level the defect moves most, up or down. In, Ga and Zn count as bonded to O within 2.65, 2.35 and 2.5 Å, and to H within 2.45, 2.2 and 2.25, and H to O within 1.3.", "film's_making": "The film is modelled by 8 cubic, periodic and stoichiometric cells of 168 atoms, with no surface and no hydrogen of their own. A learned potential cooled each from a melt, at 10 K/ps from 1,900 to 700 K, at no pressure. r²SCAN relaxed the cells to zero pressure, though a cube keeps a shear stress of about 1 GPa, and aged them: it put a vacancy (neutral, and +2) or a proton at each O, or a hydride beside each metal atom, relaxed, undid that and relaxed again, and kept any form that was over 0.04 eV lower with no O–O or metal–metal bond. A wider search can still find lower ones. A sputtered or ALD film isn't made so, and its structure may differ.", "known_errors": "Against PySCF's r²SCAN with all electrons in 11 small molecules, the gradients at In, Ga and Zn were on average 10 to 12% too small with the usual potentials, and 2 to 4% with semicore ones, which free the next s and p shells. With either they were about 4% too small at O, and 3% too large at H. In four cells of amorphous InGaZnO₄, semicore potentials raised In's by 10%, Ga's by 9% and Zn's by 4%. No value here is corrected for that. In five defects' cells with the usual potentials, a cutoff of 600 eV or four k-points moved an element's in r²SCAN by under 1% on average. No larger cell was tried, and no second code has repeated a film.", "lab_check": "Against seven measured couplings of Zn, Ga and O in crystalline oxides and hydroxides, r²SCAN's median miss was 20%, which misses our bar of 15%, LAK's 20% and HSE06's 18%. r²SCAN's were 20 to 26% too small at three Ga, 43% at the one Zn, and up to 17% too large at three O. With semicore potentials, which we tried afterwards, its median miss was 18%. We found none at In or H, or in a film.", "series": "Quadrupole couplings: single H atoms in oxygen vacancies in amorphous In–Ga–Zn oxide (In:Ga:Zn = 1:3:2)", "cell": {"name": "cell 3, site 142", "atoms_with_no_defect": "In12 Ga36 Zn24 O96", "side_Å": 12.78, "film's_density_g/cm³": 5.48}, "charge": "+1", "hydrogen_is": "H on metal", "metals_about_the_vacant_site_in_the_perfect_film": "In2GaZn", "atoms_within_4_Å_of_the_defect_or_described_below,_by_their_numbers_in_this_cell,_xyz_in_Å": "the vacant site: -0.16 0.09 0.12; H 167: 0.00 0.00 0.00; Ga 28: -0.87 -1.45 -0.07; In 9: 1.49 0.72 -1.10; In 11: -0.81 1.23 2.31; O 127: -2.57 -0.77 0.05; O 114: -1.59 2.25 0.44; Zn 48: -2.47 0.95 -0.80; O 115: 1.94 -1.95 -0.29; O 82: -0.64 -2.33 -1.64; O 83: 2.88 0.50 0.40; O 149: -0.56 -2.57 1.33; O 129: 0.70 2.68 -1.18; O 95: 0.84 0.58 -3.08; O 125: 0.77 0.07 3.28; O 122: -2.06 0.38 -2.59; O 152: 0.91 2.48 2.28; O 102: -2.40 -0.02 2.68; Ga 21: -0.77 3.67 -0.59; Ga 31: 3.57 -1.12 -0.24; In 6: 1.39 -3.21 1.48; In 5: 1.22 -3.18 -1.84; Zn 54: -1.90 -1.64 -3.01; Ga 17: -3.57 -1.08 1.66; In 4: -0.86 1.88 -3.42", "about_this_form": ["A wider search in r²SCAN has since found a lower form at this site and charge."], "nuclei": [{"nucleus": "²H of atom 167", "is": "an H on metal", "neighbours_(and_how_many_O_each_metal_has)": "Ga at 1.69 Å (3 O), In at 1.98 Å (4 O); nearest O at 2.69 and 2.77 Å", "C_Q_MHz": {"r²SCAN": 0.061, "LAK": 0.063, "HSE06": 0.063}, "η": {"r²SCAN": 0.34, "LAK": 0.34, "HSE06": 0.35}}, {"nucleus": "¹⁷O of atom 114", "is": "the most changed O within 4 Å", "neighbours_(and_how_many_O_each_metal_has)": "Ga at 1.92 Å (4 O), Ga at 1.94 Å (4 O), Zn at 2.00 Å (4 O), In at 2.27 Å (5 O)", "from_the_defect_Å": 2.62, "in_the_perfect_film": "Ga at 1.88 Å (4 O), Ga at 1.91 Å (4 O), Zn at 2.00 Å (5 O), In at 2.30 Å (5 O)", "moved_from_there_Å": 0.09, "in_the_perfect_film_in_r²SCAN": {"C_Q_MHz": -1.96, "η": 0.76}, "C_Q_MHz": {"r²SCAN": -1.54, "LAK": -1.51, "HSE06": -1.64}, "η": {"r²SCAN": 0.57, "LAK": 0.55, "HSE06": 0.59}}, {"nucleus": "⁷¹Ga of atom 28", "is": "the nearest metal to an H on metal", "neighbours": "O at 1.82, 1.82 and 1.83 Å; H at 1.69 Å; nearest metal Zn at 2.97 Å", "from_the_defect_Å": 1.69, "in_the_perfect_film": "O at 1.82, 1.83, 1.85 and 1.85 Å; nearest metal Zn at 2.87 Å", "moved_from_there_Å": 0.15, "in_the_perfect_film_in_r²SCAN": {"C_Q_MHz": 10.9, "η": 0.61}, "C_Q_MHz": {"r²SCAN": 17.8, "LAK": 17.7, "HSE06": 18.8}, "η": {"r²SCAN": 0.29, "LAK": 0.28, "HSE06": 0.27}}], "other_atoms_within_4_Å": {"columns": "the atom (and its neighbours), its distance from the defect in Å, C_Q in MHz in the perfect film in r²SCAN, the same here in r²SCAN, LAK and HSE06, and η here in r²SCAN", "rows": ["In 9 (4 O and 1 H, was 5 O) 1.98 244 -329 -327 -354 0.06", "In 11 (5 O) 2.56 183 431 427 454 0.72", "O 127 (Ga2Zn) 2.57 3.84 4.40 4.08 4.59 0.35", "Zn 48 (4 O, was 5 O) 2.63 21.7 26.1 26.4 26.3 0.12", "O 115 (In2Ga) 2.77 3.99 3.54 3.32 3.66 0.71", "O 82 (InGaZn) 2.92 4.57 4.88 4.52 5.12 0.61", "O 83 (InGaZn) 2.95 5.97 5.99 5.60 6.20 0.20", "O 149 (InGaZn) 2.95 4.73 4.92 4.57 5.11 0.34", "O 129 (InGa2) 3.02 3.54 4.00 3.69 4.23 0.12", "O 95 (In2GaZn) 3.24 -2.54 -2.91 -2.77 -3.02 0.20", "O 125 (InGa2) 3.30 4.54 4.51 4.23 4.61 0.35", "O 122 (InZn3) 3.32 -3.07 -2.78 -2.59 -2.93 0.45", "O 152 (InGaZn) 3.40 4.77 4.96 4.68 5.14 0.33", "O 102 (InGa2) 3.41 4.97 5.03 4.58 5.31 0.69", "Ga 21 (4 O) 3.70 -17.7 -18.8 -18.9 -19.9 0.36", "Ga 31 (4 O) 3.75 -13.7 -16.8 -16.9 -17.6 0.54", "In 6 (5 O) 3.80 -258 -258 -256 -273 0.97", "In 5 (5 O) 3.87 -231 -241 -238 -253 0.44", "Zn 54 (5 O) 3.92 9.3 11.1 11.3 11.5 0.64", "Ga 17 (5 O) 3.93 -11.1 -14.1 -14.1 -14.6 0.61", "In 4 (5 O) 4.00 -118 -100 -100 -107 0.09"]}, "run_times": ["r²SCAN ground state, with core levels and field gradients, in VASP, 2 runs (168 atoms): 757 to 830 s each on 16 vCPUs (AMD EPYC).", "LAK ground state, with core levels and field gradients, in VASP (168 atoms): 846 s on 16 vCPUs (AMD EPYC).", "HSE06 ground state, with core levels and field gradients, in VASP (168 atoms): 2,692 s on 16 vCPUs (Intel Xeon)."]}